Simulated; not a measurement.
{"material": "MgLa on diamond(001)", "family": "contacts to diamond", "design": {"semiconductor": "diamond", "face": "(001)", "contact": "MgLa", "termination": null}, "name": "MgLa on diamond(001)", "semiconductor": "diamond", "semiconductor_face": "(001)", "contact": "MgLa", "contact_structure": "relaxed from COD 1523871", "contact_space_group": "Pm-3m", "spin": "none, so any magnetic order is left out", "terminating_element": null, "segregated_element": null, "method": "Periodic cells of alternating semiconductor and contact, each with two interfaces and its own orientation of the contact, which takes the strain. The learned potential PET-MAD chose each cell's endings and arrangement. Our DFT code then relaxed all but the semiconductor's middle in r²SCAN (PAW, 480 eV). A barrier joins r²SCAN's Fermi level to the bulk's HSE06 band edges through the electrostatic potential in that middle, with spin–orbit coupling in the valence edge. It and the interface energy are means of the cell's two interfaces. The interface energy is against the bulk semiconductor and the strained contact, whose strain energy is the learned potential's, at the chemical potentials given, which are in the middle of any range that is left free, and against the pure element for any added atoms. That with no reservoir has each cell at the potentials that favour it least, of those that the two crystals allow. A relaxation has settled once its forces are under 0.12 eV/Å and the next step promises under 0.03 eV, or once they are under 0.35 eV/Å and two steps have gained under 0.03 eV.", "check_against_measurements": {"summary": "This method failed its comparison with measurements on such contacts. Against published hole barriers of 38 contacts on bare or terminated diamond, it was 0.62 eV off (root mean square), and 0.31 eV too high on average. The difference between two contacts or terminations was 0.66 eV off, which ties with the 0.67 eV of predicting none. Compounds and interface energies are unchecked. That comparison came before terminated faces were made to keep their order, and a rerun of most of those cases was no better. The calculated gap is 5.30 eV, against a measured 5.47 (as quoted by Baumann and Nemanich, Journal of Applied Physics 83, 2072, 1998). So these values are this method's, and aren't known to be a real contact's.", "properties": {}}, "notes": ["with one cell, the barrier is that of the arrangement found, and another search could give a different one", "every interface is clean and at 0 K; the search lets the outer 3 to 4 Å of each crystal mix, which for a reactive metal can take up most or all of the contact, as that may be only 11 Å thick", "the search is short and can miss the lowest arrangement, and the barriers have no image lowering or band bending", "the k-mesh is shifted to leave out the zone's centre, so states at a band's very edge aren't sampled; a negative barrier means that the Fermi level lies in the band, and its size is rough", "VASP supplied the band edges' small steps from the k-mesh to the true extrema, and the spin–orbit shift"], "electron_barrier_eV": 4.17, "hole_barrier_eV": 1.12, "hse06_band_gap_eV": 5.3, "interface_energy_J_per_m2": 3.11, "interface_energy_with_no_reservoir_J_per_m2": 3.17, "values_are": "means over the cells", "cells_without_a_result": 0, "barrier_standard_error_eV": 0.14, "barrier_standard_error_is": "from the 0.14 eV by which such a contact's cells usually scatter", "chemical_potentials_against_the_elements_eV": {"C": 0.0, "Mg": -0.13, "La": -0.13}, "cells": [{"contact_face": "(100)", "contact_strains_percent": [0.0, 0.0], "area_angstrom2": 31.7, "formula": "C100La8Mg6", "electron_barrier_eV": 4.17, "hole_barrier_eV": 1.12, "interface_energy_J_per_m2": 3.11, "k_mesh": [6, 6, 1], "largest_force_eV_per_angstrom": 0.194, "relaxation_settled": true, "thickest_mixed_layer_angstrom": 0.0, "contact_atoms": 14, "contact_atoms_over_3.6_angstrom_from_the_semiconductors": 9, "structure_from_the_learned_potential": {"lattice_angstrom": [[2.518, 5.035, 0.0], [-5.035, 2.518, 0.0], [-0.174, 2.399, 32.823]], "species": ["Mg", "Mg", "La", "La", "C", "C", "C", "C", "C", "C", "C", "C", "C", "C", "C", "C", "C", "C", "C", "C", "C", "C", "C", "C", "C", "C", "C", "C", "C", "C", "C", "C", "C", "C", "C", "C", "C", "C", "C", "C", "C", "C", "C", "C", "C", "C", "C", "C", "C", "C", "C", "C", "C", "C", "C", "C", "C", "C", "C", "C", "C", "C", "C", "C", "C", "C", "C", "C", "C", "C", "C", "C", "C", "C", "C", "C", "C", "C", "C", "C", "C", "C", "C", "C", "C", "C", "C", "C", "C", "C", "C", "C", "C", "C", "C", "C", "C", "C", "C", "C", "C", "C", "C", "C", "La", "La", "Mg", "Mg", "La", "La", "Mg", "Mg", "La", "La"], "cartesian_positions_angstrom": [[-2.384, 6.41, -12.11], [-0.993, 2.565, -11.726], [0.129, 5.19, -9.871], [-3.463, 3.895, -9.668], [-1.181, 2.502, -9.494], [-1.237, 2.516, -8.13], [-3.782, 2.009, -7.969], [-1.284, 5.446, -7.919], [1.252, 3.053, -7.915], [1.263, 4.602, -7.857], [-2.511, 2.449, -7.211], [-0.004, 2.593, -7.178], [-2.504, 7.453, -7.122], [-2.524, 5.145, -7.117], [-0.009, 5.041, -7.09], [0.032, 1.248, -6.31], [-2.534, 3.789, -6.302], [-2.444, 1.261, -6.209], [-0.075, 3.786, -6.196], [-2.505, 6.3, -6.119], [-3.776, 3.782, -5.389], [-1.22, 1.259, -5.359], [-1.29, 3.775, -5.345], [-1.231, 6.298, -5.312], [1.25, 3.783, -5.311], [1.25, 2.519, -4.456], [-3.764, 2.528, -4.456], [-1.262, 2.515, -4.456], [1.261, 5.04, -4.443], [-1.261, 5.035, -4.445], [0.0, 5.036, -3.561], [-2.518, 2.518, -3.561], [-2.518, 5.036, -3.561], [0.0, 0.0, -3.561], [0.0, 2.518, -3.561], [0.0, 6.294, -2.67], [-2.518, 3.777, -2.67], [-2.518, 6.294, -2.67], [0.0, 1.259, -2.67], [0.0, 3.777, -2.67], [1.259, 3.777, -1.78], [-1.259, 1.259, -1.78], [-1.259, 3.777, -1.78], [-1.259, 6.294, -1.78], [-3.777, 3.777, -1.78], [1.259, 5.036, -0.89], [-1.259, 2.518, -0.89], [-1.259, 5.036, -0.89], [-3.777, 2.518, -0.89], [1.259, 2.518, -0.89], [-2.518, 5.036, 0.0], [0.0, 0.0, 0.0], [0.0, 2.518, 0.0], [0.0, 5.036, 0.0], [-2.518, 2.518, 0.0], [-2.518, 6.294, 0.89], [0.0, 1.259, 0.89], [0.0, 3.777, 0.89], [-2.518, 1.259, 0.89], [-2.518, 3.777, 0.89], [-1.259, 3.777, 1.78], [-1.259, 6.294, 1.78], [-3.777, 3.777, 1.78], [1.259, 3.777, 1.78], [-1.259, 1.259, 1.78], [-1.259, 5.036, 2.67], [-3.777, 2.518, 2.67], [1.259, 2.518, 2.67], [1.259, 5.036, 2.67], [-1.259, 2.518, 2.67], [0.0, 2.518, 3.561], [0.0, 5.036, 3.561], [-2.518, 2.518, 3.561], [-2.518, 5.036, 3.561], [0.0, 0.0, 3.561], [-0.015, 6.286, 4.446], [-2.515, 3.783, 4.45], [-0.002, 3.783, 4.452], [-2.525, 6.298, 4.451], [-0.005, 1.25, 4.447], [-3.771, 3.779, 5.333], [-1.279, 1.254, 5.33], [-1.253, 3.778, 5.351], [1.254, 3.775, 5.35], [-1.273, 6.295, 5.347], [-3.797, 2.528, 6.206], [-1.258, 2.502, 6.204], [-3.747, 5.032, 6.236], [1.22, 5.038, 6.233], [-1.254, 5.04, 6.259], [-2.526, 2.506, 7.055], [0.061, 2.5, 7.086], [2.44, 5.052, 7.094], [-0.025, 5.02, 7.203], [-2.494, 5.036, 7.195], [-0.066, 3.69, 7.976], [-2.461, 6.365, 7.971], [-0.001, 1.262, 8.004], [-2.536, 3.689, 8.039], [-2.512, 1.329, 8.047], [-3.809, 3.428, 8.831], [-1.231, 1.604, 8.829], [-1.193, 3.329, 8.836], [-1.344, 6.734, 8.836], [1.25, 3.736, 10.199], [-2.523, 2.494, 10.787], [-1.214, 4.986, 12.927], [-0.014, 1.221, 12.953], [1.289, 3.721, 14.832], [-2.521, 2.484, 14.979], [-0.012, 1.231, 16.869], [-1.209, 4.977, 16.802], [1.298, 3.724, 18.844], [-2.528, 2.486, 18.802]]}, "structure_relaxed_in_r2scan": {"lattice_angstrom": [[2.518, 5.035, 0.0], [-5.035, 2.518, 0.0], [-0.177, 2.449, 32.815]], "species": ["Mg", "Mg", "La", "La", "C", "C", "C", "C", "C", "C", "C", "C", "C", "C", "C", "C", "C", "C", "C", "C", "C", "C", "C", "C", "C", "C", "C", "C", "C", "C", "C", "C", "C", "C", "C", "C", "C", "C", "C", "C", "C", "C", "C", "C", "C", "C", "C", "C", "C", "C", "C", "C", "C", "C", "C", "C", "C", "C", "C", "C", "C", "C", "C", "C", "C", "C", "C", "C", "C", "C", "C", "C", "C", "C", "C", "C", "C", "C", "C", "C", "C", "C", "C", "C", "C", "C", "C", "C", "C", "C", "C", "C", "C", "C", "C", "C", "C", "C", "C", "C", "C", "C", "C", "C", "La", "La", "Mg", "Mg", "La", "La", "Mg", "Mg", "La", "La"], "cartesian_positions_angstrom": [[-2.374, 6.289, -12.145], [-1.02, 2.573, -11.734], [0.148, 5.176, -9.874], [-3.507, 3.857, -9.668], [-1.174, 2.423, -9.482], [-1.233, 2.503, -8.102], [-3.77, 1.994, -7.98], [-1.269, 5.449, -7.907], [1.246, 3.033, -7.922], [1.262, 4.573, -7.854], [-2.5, 2.448, -7.2], [-0.015, 2.582, -7.177], [-2.501, 7.458, -7.136], [-2.521, 5.128, -7.123], [-0.003, 5.026, -7.086], [0.024, 1.251, -6.31], [-2.537, 3.78, -6.309], [-2.445, 1.248, -6.214], [-0.074, 3.777, -6.198], [-2.505, 6.292, -6.13], [-3.776, 3.772, -5.388], [-1.224, 1.258, -5.351], [-1.292, 3.775, -5.346], [-1.232, 6.293, -5.31], [1.244, 3.779, -5.311], [1.252, 2.512, -4.457], [-3.767, 2.521, -4.455], [-1.26, 2.516, -4.455], [1.261, 5.038, -4.442], [-1.261, 5.03, -4.441], [0.0, 5.036, -3.561], [-2.518, 2.518, -3.561], [-2.518, 5.036, -3.561], [0.0, 0.0, -3.561], [0.0, 2.518, -3.561], [0.0, 6.294, -2.67], [-2.518, 3.777, -2.67], [-2.518, 6.294, -2.67], [0.0, 1.259, -2.67], [0.0, 3.777, -2.67], [1.259, 3.777, -1.78], [-1.259, 1.259, -1.78], [-1.259, 3.777, -1.78], [-1.259, 6.294, -1.78], [-3.777, 3.777, -1.78], [1.259, 5.036, -0.89], [-1.259, 2.518, -0.89], [-1.259, 5.036, -0.89], [-3.777, 2.518, -0.89], [1.259, 2.518, -0.89], [-2.518, 5.036, 0.0], [0.0, 0.0, 0.0], [0.0, 2.518, 0.0], [0.0, 5.036, 0.0], [-2.518, 2.518, 0.0], [-2.518, 6.294, 0.89], [0.0, 1.259, 0.89], [0.0, 3.777, 0.89], [-2.518, 1.259, 0.89], [-2.518, 3.777, 0.89], [-1.259, 3.777, 1.78], [-1.259, 6.294, 1.78], [-3.777, 3.777, 1.78], [1.259, 3.777, 1.78], [-1.259, 1.259, 1.78], [-1.259, 5.036, 2.67], [-3.777, 2.518, 2.67], [1.259, 2.518, 2.67], [1.259, 5.036, 2.67], [-1.259, 2.518, 2.67], [0.0, 2.518, 3.561], [0.0, 5.036, 3.561], [-2.518, 2.518, 3.561], [-2.518, 5.036, 3.561], [0.0, 0.0, 3.561], [-0.006, 6.295, 4.449], [-2.515, 3.777, 4.449], [0.003, 3.774, 4.454], [-2.519, 6.294, 4.453], [0.002, 1.261, 4.446], [-3.768, 3.776, 5.336], [-1.267, 1.254, 5.331], [-1.253, 3.775, 5.346], [1.26, 3.778, 5.348], [-1.266, 6.292, 5.35], [-3.787, 2.528, 6.213], [-1.254, 2.504, 6.208], [-3.75, 5.029, 6.232], [1.227, 5.042, 6.234], [-1.264, 5.032, 6.265], [-2.52, 2.516, 7.079], [0.064, 2.495, 7.094], [2.447, 5.057, 7.098], [-0.022, 5.025, 7.196], [-2.503, 5.04, 7.197], [-0.062, 3.694, 7.962], [-2.462, 6.373, 7.96], [-0.004, 1.259, 8.021], [-2.52, 3.711, 8.055], [-2.522, 1.318, 8.053], [-3.801, 3.448, 8.864], [-1.243, 1.587, 8.86], [-1.168, 3.338, 8.855], [-1.359, 6.73, 8.854], [1.254, 3.715, 10.344], [-2.523, 2.488, 10.809], [-1.235, 4.992, 13.012], [-0.013, 1.211, 13.039], [1.272, 3.726, 14.845], [-2.515, 2.476, 14.979], [-0.002, 1.211, 16.847], [-1.242, 4.984, 16.8], [1.282, 3.726, 18.79], [-2.524, 2.462, 18.858]]}}], "notes_on_the_results": {"notes": ["the search could add or remove atoms at the chemical potentials given, as if from a reservoir, and the interface energy includes what that gained; had the two crystals been their only source, with pure elements left over, the same cells would give 3.17 J/m², or less if those elements reacted in turn"]}, "run_times": ["structure search with the learned potential PET-MAD (114 atoms): 542 s on 16 vCPUs (Intel Xeon).", "r²SCAN relaxation in our DFT code (114 atoms): 253 s on 16 vCPUs (Intel Xeon).", "r²SCAN single point in our DFT code (114 atoms): 123 s on 16 vCPUs (AMD EPYC)."]}